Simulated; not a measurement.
{"formula": "Ag2Ga2TeSe3", "space_group": "C2", "property": "electric field gradients and quadrupole couplings", "method": {"name": "r²SCAN+rVV10", "program": "dft", "known_error": "In our tests on 74 crystals, 83 quadrupole couplings of various elements lay typically 10% from the measured ones, and within 25% four times in five, though small ones can be far off."}, "notes": ["The gradients are for atoms at rest. Vzz is the tensor's principal value of largest size. A coupling is the size of eQVzz/h, for the isotope's tabulated quadrupole moment Q (Stone, IAEA, INDC(NDS)-0833, 2021). A site's number counts its element's sites in the structure's order.", "Spin–orbit coupling is left out, which can move the gradients at and beside Te. In our tests it moved some heavy elements' by next to nothing, and Bi's in Bi₂Se₃ by over half.", "The remaining notes are on the crystal's structure and ground state.", "r²SCAN+rVV10 puts Cu's and Ag's filled d levels too high, so such a compound's gap is typically 0.6 to 1.1 eV too narrow, and can close."], "caution": "Some of these results are doubtful; see the notes after them.", "values": {"sites": {"Ag": {"Vzz_1e21_V_per_m2": 4.25, "asymmetry": 0.26}, "Ga": {"Vzz_1e21_V_per_m2": -0.21, "asymmetry": 0.71, "Vzz_axis": "at 27° to its shortest bond (to Se)", "isotope": "69Ga", "quadrupole_coupling_size_MHz": 0.87, "highest_NQR_line_MHz": 0.47}, "Te": {"Vzz_1e21_V_per_m2": -28.7, "asymmetry": 0.79}, "Se1": {"Vzz_1e21_V_per_m2": 16.1, "asymmetry": 0.99}, "Se2": {"Vzz_1e21_V_per_m2": -19.5, "asymmetry": 0.68}}}, "structure": {"cell": {"a": 12.649, "b": 6.008, "c": 6.144, "beta": 117.79}, "sites": [["Ag", "4c", 0.1342, 0, 0.8717], ["Ga", "4c", 0.1276, 0.4778, 0.3861], ["Te", "2a", 0, 0.7183, 0], ["Se", "2b", 0, 0.2603, 0.5], ["Se", "4c", 0.2498, 0.2314, 0.2845]], "relaxed_in": "r²SCAN+rVV10", "starting_structure": "a calculated one from the Materials Project"}, "ground_state": {"method": "r²SCAN+rVV10", "program": "dft", "energy_above_hull_meV_per_atom": 11, "magnetic_order": "none"}, "notes_on_the_results": {"notes": ["By Löwdin's projections, Ga's p orbital along the axis of Vzz holds 0.60 electrons, and the two across it 0.58 each on average. These counts move charge from anions to cations, so they compare only between sites with like neighbours, and to about 0.03 electron. So small an imbalance says little about the gradient.", "Where the asymmetry is near 1, Vzz's sign and axis say little."]}, "run_times": {"this_property": ["r²SCAN+rVV10 single point with electric field gradients (8 atoms, 200 k-points): 19 s on 4 vCPUs (AMD EPYC).", "r²SCAN+rVV10 single point (8 atoms, 200 k-points): 27 s on 4 vCPUs (AMD EPYC).", "Together these used 3.1 vCPU-minutes."]}}